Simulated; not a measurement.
{"formula": "Pd6Au5Te", "space_group": "Immm", "property": "orbital make-up of the electronic states", "method": {"name": "r²SCAN, with Löwdin's projections of the states", "program": "our DFT code", "known_error": "In our tests on 61 crystals, our DFT code and VASP agreed within 0.05 eV on a centre and 1 point on a share nine times in ten, but another choice of orbitals often changes a share by 10 to 60% of itself, and typically moves a centre by 0.1 eV, or by 0.3 for an early metal's d and 0.7 for a metal's p."}, "notes": ["Our DFT code projects the states on free atoms' orbitals, made orthogonal by Löwdin's method, and our own script averages over energy, so counts and shares are approximate.", "A shell's centre is the mean energy of the middle 80% of its filled states, over all its element's atoms, and its marks are the means around their 10% and 90% points. Its count includes its share of the bonds, so a formally empty shell has one too.", "Energies are from the Fermi level, and states are counted down to −12 eV, or −17 for Te 5s and Te 5p. A shell may have gaps between its marks, so its centre is a mean and needn't be a level. Weight in a distant band can pull a mark far out, and the centre too.", "Densities of states are of both spins, and are converged to about 5%, except beside narrow peaks and in dips. Those at the Fermi level are averaged over about 0.1 eV, so beside a steep edge they take in its tail.", "The rest of the states lies in shells that aren't named, such as most elements' outer s, or in no orbital, as between the atoms. Most metals' empty p shells aren't projected on, so their neighbours' counts and shares take in part of that weight.", "These states are calculated without spin–orbit coupling, which would split Au 5d and Te 5p."], "structure": {"cell": {"a": 4.338, "b": 7.218, "c": 12.78}, "sites": [["Pd", "4g", 0, 0.2742, 0], ["Pd", "8l", 0, 0.2346, 0.3411], ["Au", "2b", 0, 0.5, 0.5], ["Au", "4i", 0, 0, 0.1587], ["Au", "4j", 0.5, 0, 0.3097], ["Te", "2c", 0.5, 0.5, 0]], "relaxed_in": "r²SCAN", "starting_structure": "a calculated one from the Alexandria database"}, "values": {"filled_shells": {"Pd 4d": {"electrons_per_atom": 9.4, "centre_eV": -2.62, "lower_mark_eV": -5.2, "upper_mark_eV": -1.1}, "Au 5d": {"electrons_per_atom": 9.8, "centre_eV": -4.01, "lower_mark_eV": -5.6, "upper_mark_eV": -1.6}, "Te 5s": {"electrons_per_atom": 1.7, "centre_eV": -12.87, "lower_mark_eV": -13.6, "upper_mark_eV": -4.5}, "Te 5p": {"electrons_per_atom": 3.8, "centre_eV": -5.54, "lower_mark_eV": -7.2, "upper_mark_eV": -1.3}}, "states_at_the_fermi_level_per_eV_per_atom": 0.33, "mean_states_per_eV_per_atom_in_ranges_from_the_fermi_level": {"−1.5 to 0 eV": 1.03, "−0.3 to 0 eV": 0.34, "0 to 0.3 eV": 0.37, "0 to 1.5 eV": 0.32}, "shares_at_the_fermi_level_percent": {"Pd 4d": 47, "Te 5p": 14, "Au 5d": 12, "Te 5s": 2, "the rest": 25}, "states_at_the_fermi_level_per_eV_per_atom_of_its_element": {"Pd 4d": 0.3, "Au 5d": 0.094, "Te 5s": 0.084, "Te 5p": 0.56}}, "ground_state": {"method": "r²SCAN", "program": "our DFT code", "energy_above_hull_meV_per_atom": 14, "magnetic_order": "none"}, "notes_on_the_results": {"notes": ["Within 1.5 eV of the Fermi level the density of states, per eV and atom and averaged over about 0.1 eV, is highest (2.18) at the lower end of that range. Within 1.5 eV of the Fermi level it is lowest (0.26) at +0.95 eV."]}, "run_times": {"this_property": ["Our DFT code, r²SCAN single point with density of states (12 atoms, 9×9×9 k-mesh, 16×16×16 k-mesh for the density of states): 2.1 min on 16 vCPUs (Intel Xeon)."]}}